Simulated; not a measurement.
{"formula": "CoPd3", "space_group": "Imm2", "property": "magnetic ground state among collinear orders", "method": {"name": "r²SCAN", "program": "dft", "known_error": "On metals of V to Ni other than oxides and halides in our tests, it told rightly whether a magnet has a net moment or is an antiferromagnet in 82 of 96, made strong magnets' net moments 14% too large on average, and gave moments to 13 of 22 that have no magnetic order. Its competing phases and elements may have used any of our builds. Put on one zero, their energies agreed within 0.13 meV per atom in nine of ten, but about one magnetic run in fifty ended in another state."}, "notes": ["The moments are spins alone, and a site's is that within a sphere whose radius is about 0.4 of its atom's shortest bond.", "A label such as Pd1 counts that element's sites, in the structure's order.", "Moments that are too large can reverse the polarisation's sign, as they do in iron.", "r²SCAN puts the magnetic metals Cr, Fe and Co too low in energy beside many of their compounds, so one that has been made can seem unstable, most of all where that element is among its competing phases.", "In our tests r²SCAN made most magnetic metals' net moments too large, a few by over half. A weak moment can be several times too large, and even a large one may not be real."], "caution": "Some of these results are doubtful; see the notes after them.", "values": {"magnetic_order": "ferromagnetic", "kind_of_order_is_decided_in_this_method": false, "net_moment_μB_per_formula_unit": 3.05, "magnetisation_T": 0.62, "site_moments_μB": {"Co": 2.33, "Pd1": 0.27, "Pd2": 0.28}, "spin_polarisation_at_fermi_level_percent": -65, "list_of_orders_from_another_structure_or_filling": [{"order": "parallel spins with another filling of the orbitals", "energy_meV_per_magnetic_atom": -30}, {"order": "spins opposed in none of the Co–Co pairs at 2.77 Å, half at 4.73 Å and 3/4 at 5.14 Å", "energy_meV_per_magnetic_atom": -26}, {"order": "spins opposed in none of the Co–Co pairs at 2.77 Å, all at 4.73 Å and half at 5.14 Å", "energy_meV_per_magnetic_atom": -21}, {"order": "spins opposed in half of the Co–Co pairs at 2.77 Å, none at 4.73 Å and 1/4 at 5.14 Å", "energy_meV_per_magnetic_atom": -17.0}, {"order": "spins opposed in all of the Co–Co pairs at 2.77 Å, none at 4.73 Å and half at 5.14 Å", "energy_meV_per_magnetic_atom": -10.9}, {"order": "parallel spins", "energy_meV_per_magnetic_atom": 0}]}, "measured": ["Measured on CoPd3 (alloy, Fm-3m): ordered moment 2 μB (for Co, neutron diffuse scattering).", "Measured on Pd3Co (phase not stated): ordered moment 2 μB (for Co, neutron diffraction).", "Measured on CoPd3 (phase not stated): saturation moment per atom 0.84 μB.", "Measured on Pd3Co (phase not stated): saturation moment per atom 0.85 μB (extrapolated to 0 K and infinite field, magnetic induction).", "Measured on CoPd3 (alloy, Fm-3m): saturation moment per atom 0.85 μB (magnetic induction)."], "structure": {"cell": {"a": 2.739, "b": 8.855, "c": 4.718}, "sites": [["Co", "2a", 0, 0, 0], ["Pd", "2b", 0, 0.5, 0.0223], ["Pd", "4d", 0, 0.2615, 0.6596]], "relaxed_in": "r²SCAN", "starting_structure": "a calculated one from the Alexandria database"}, "ground_state": {"method": "r²SCAN", "program": "dft", "energy_above_hull_meV_per_atom": 55}, "notes_on_the_results": {"notes": ["By their coarse meshes of k-points, the list's energies can be several meV off.", "The runs in the list of orders had another structure, spin state or filling of the orbitals than the ground state, so their energies don't measure the coupling of its spins.", "The polarisation is averaged over about 0.1 eV, and is negative since it favours the minority spin.", "Another structure of this formula, one from Alexandria in space group P4/mmm, lies 50 meV per atom below the crystal.", "The magnetic order is undecided, since the lowest states are too close to rank with confidence. One of them has opposed spins and no net moment, and the values are for another.", "This is the lowest state found from 11 collinear starts. The list's distances and energies, per Co, are from rougher runs with fewer k-points, on the structure to which parallel spins first relaxed. With the two compared states relaxed and with the full k-points, the best other state (spins opposed in none of the pairs at 2.77 Å, all at 4.73 Å and half at 5.14 Å) lies 2.6 meV per Co higher. The list leaves out further states, from −12.8 up.", "Parallel spins gain 63 meV per Co in another structure, to which an opposed order led, and the comparison allows for that."]}}